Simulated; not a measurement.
{"formula": "Fe", "space_group": "Im-3m", "property": "the elastic constants, and the bulk, shear and Young's moduli, in a hybrid", "method": {"name": "small strains in a hybrid, starting from the crystal as relaxed in r²SCANh", "program": "dft", "run_in": "r²SCANh", "in_general": "The crystal is strained slightly along each independent direction, in the hybrid that relaxed it and its own magnetic order. Each cell's atoms are relaxed on a coarse k-mesh, and r²SCAN's change of stress on a fine one corrects for that, except in a magnetic or correlated insulator, or where a strain nearly closes r²SCAN's gap. The moduli are Hill's means at 0 K. The DFT code relaxes the crystal and each strained cell's atoms, and gives the stresses. Our own scripts combine them and fit the constants."}, "caution": "Some of these results are doubtful; see the notes after them.", "values": {"bulk_modulus_in_GPa": 176, "shear_modulus_in_GPa": 57, "Young's_modulus_in_GPa": 154}, "structure": {"cell": {"a": 2.889}, "sites": [["Fe", "2a", 0, 0, 0]], "relaxed_in": "r²SCANh", "starting_structure": "a measured one from the Crystallography Open Database"}, "notes_on_the_results": {"notes": ["The DFT code strained the relaxed crystal in r²SCANh. Its largest moment is 3.02 μB. Its stresses are corrected for a coarse k-mesh by runs of r²SCAN. r²SCAN has next to no gap there, so that correction is rough. With unscreened exchange a metal's shear constants may be further off. HSE06 is poor for d metals. In a magnetic alloy or element, r²SCANh has several states of the d orbitals, and one of lower symmetry may lie below this one. In our tests in HSE06 one did in four of eight such metals, by 0.04 to 0.21 eV per atom.", "Elastic constants in GPa (atoms relaxed under strains of about 2%): C₁₁ = 212, C₁₂ = 159, C₄₄ = 94.2.", "A polycrystal, by Hill's mean: bulk modulus 176 GPa, shear modulus 56.8 GPa, Young's modulus 154 GPa, Poisson's ratio 0.35. The crystal is so anisotropic that the mean is only a rough guide, since Reuss's and Voigt's bounds put the shear modulus between 46.5 and 67.1 GPa.", "With 5,832 k-points on the coarse mesh in place of 4,096, the bulk and shear moduli are 167 and 55.0 GPa, and single strains' stiffnesses move by up to 7%.", "Held at the hybrid's lattice and not its own, and with its atoms relaxed, r²SCAN gives a bulk modulus of 158 GPa and a shear modulus of 61.6 GPa."], "on_the_method": {"caveats": ["The DFT code strained the relaxed crystal in r²SCANh. Its largest moment is 3.02 μB. Its stresses are corrected for a coarse k-mesh by runs of r²SCAN.", "With 5,832 k-points on the coarse mesh in place of 4,096, the bulk and shear moduli are 167 and 55.0 GPa, and single strains' stiffnesses move by up to 7%.", "r²SCAN has next to no gap there, so that correction is rough. With unscreened exchange a metal's shear constants may be further off. HSE06 is poor for d metals. In a magnetic alloy or element, r²SCANh has several states of the d orbitals, and one of lower symmetry may lie below this one. In our tests in HSE06 one did in four of eight such metals, by 0.04 to 0.21 eV per atom."]}}, "run_times": {"this_calculation": ["r²SCAN relaxation in a fixed cell for the elastic constants (1 atom, 32×32×32 k-mesh, spin-polarised, 1 step): 27 s on 4 vCPUs (Intel Xeon).", "r²SCAN relaxation in a fixed cell for the elastic constants, 2 runs (1 atom, 32×32×32 k-mesh, spin-polarised, 1 step): 17 to 38 s each on 16 vCPUs.", "r²SCANh relaxation in a fixed cell for the elastic constants, 3 runs (1 atom, 16×16×16 k-mesh, spin-polarised, 1 step): 88 s to 10 min each on 16 vCPUs (AMD EPYC), summing to 18 min.", "r²SCAN single point for the elastic constants, 8 runs (1 atom, spin-polarised): from 2 s (16×16×16 k-mesh) to 31 s (32×32×32 k-mesh) on 4 vCPUs, summing to 95 s.", "r²SCANh single point for the elastic constants, 2 runs (1 atom, 18×18×18 k-mesh, spin-polarised): 5.2 to 6.3 min each on 16 vCPUs (AMD EPYC).", "Together these used 8.2 vCPU-hours."]}}